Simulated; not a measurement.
{"material": "Ca₂N on c-BN(001)", "family": "contacts to nitride semiconductors", "design": {"semiconductor": "c-BN", "face": "(001)", "contact": "Ca2N"}, "name": "Ca₂N on c-BN(001)", "semiconductor": "c-BN", "semiconductor_face": "(001)", "contact": "Ca2N", "contact_structure": "relaxed from COD 2200084", "contact_space_group": "R-3m", "spin": "none, so any magnetic order is left out", "terminating_element": null, "segregated_element": null, "method": "Periodic cells of alternating semiconductor and contact, each with two interfaces and its own orientation of the contact, which takes the strain. The learned potential PET-MAD chose each cell's endings and arrangement. Our DFT code then relaxed all but the semiconductor's middle in r²SCAN (PAW, 480 eV). A barrier joins r²SCAN's Fermi level to the bulk's HSE06 band edges through the electrostatic potential in that middle, with spin–orbit coupling in the valence edge. It and the interface energy are means of the cell's two interfaces. The interface energy is against the bulk semiconductor and the strained contact, whose strain energy is the learned potential's, at the chemical potentials given, which are in the middle of any range that is left free, and against the pure element for any added atoms. That with no reservoir has each cell at the potentials that favour it least, of those that the two crystals allow. A relaxation has settled once its forces are under 0.12 eV/Å and the next step promises under 0.03 eV, or once they are under 0.35 eV/Å and two steps have gained under 0.03 eV.", "check_against_measurements": {"summary": "This method failed its comparison with measurements on such contacts. Against published electron barriers of 13 contacts on GaN and AlN, it was 1.16 eV off (root mean square), though studies of n-type and p-type layers differ by more than that among themselves. Within one study, the difference between two contacts was 1.00 eV off, which is worse than the 0.42 eV of predicting none. AlGaN₂, BN, most compounds and interface energies are unchecked. That comparison came before the search was made to favour stoichiometric faces, and a rerun of most of its cases was still worse than predicting none. The calculated gaps of GaN and AlN are 3.15 and 5.61 eV, against a measured 3.43 (Liu et al., MRS Proceedings) and 6.02 (Physical Review B 82, 075208, 2010). So these values are this method's, and aren't known to be a real contact's.", "properties": {}}, "notes": ["with one cell, the barrier is that of the arrangement found, and another search could give a different one", "every interface is clean and at 0 K; the search lets the outer 3 to 4 Å of each crystal mix, which for a reactive metal can take up most or all of the contact, as that may be only 11 Å thick", "the search is short and can miss the lowest arrangement, and the barriers have no image lowering or band bending", "the k-mesh is shifted to leave out the zone's centre, so states at a band's very edge aren't sampled; a negative barrier means that the Fermi level lies in the band, and its size is rough", "VASP supplied the band edges' small steps from the k-mesh to the true extrema, and the spin–orbit shift"], "electron_barrier_eV": 2.38, "hole_barrier_eV": 3.4, "hse06_band_gap_eV": 5.78, "interface_energy_J_per_m2": 2.96, "interface_energy_with_no_reservoir_J_per_m2": 3.26, "values_are": "means over the cells", "cells_without_a_result": 0, "barrier_standard_error_eV": 0.43, "barrier_standard_error_is": "from the difference between a cell's two interfaces", "chemical_potentials_against_the_elements_eV": {"B": -1.32, "N": -1.32, "Ca": -0.69}, "cells": [{"contact_face": "(01-12)", "contact_strains_percent": [6.9, 0.6], "area_angstrom2": 52.2, "formula": "B80Ca21N92", "electron_barrier_eV": 2.38, "hole_barrier_eV": 3.4, "interface_energy_J_per_m2": 2.96, "rough_electron_barriers_at_the_semiconductors_upper_and_lower_faces_from_the_field_in_its_middle_eV": [1.95, 2.81], "k_mesh": [4, 4, 1], "largest_force_eV_per_angstrom": 0.23, "relaxation_settled": true, "thickest_mixed_layer_angstrom": 0.0, "contact_atoms": 29, "contact_atoms_over_3.6_angstrom_from_the_semiconductors": 16, "structure_from_the_learned_potential": {"lattice_angstrom": [[5.11, 5.11, 0.0], [-5.11, 5.11, 0.0], [0.421, 0.364, 33.078]], "species": ["Ca", "Ca", "Ca", "Ca", "N", "N", "Ca", "Ca", "Ca", "Ca", "Ca", "N", "N", "N", "N", "N", "N", "B", "B", "B", "B", "B", "B", "B", "B", "N", "N", "N", "N", "N", "N", "N", "N", "B", "B", "B", "B", "B", "B", "B", "B", "N", "N", "N", "N", "N", "N", "N", "N", "B", "B", "B", "B", "B", "B", "B", "B", "N", "N", "N", "N", "N", "N", "N", "N", "B", "B", "B", "B", "B", "B", "B", "B", "N", "N", "N", "N", "N", "N", "N", "N", "B", "B", "B", "B", "B", "B", "B", "B", "N", "N", "N", "N", "N", "N", "N", "N", "B", "B", "B", "B", "B", "B", "B", "B", "N", "N", "N", "N", "N", "N", "N", "N", "B", "B", "B", "B", "B", "B", "B", "B", "N", "N", "N", "N", "N", "N", "N", "N", "B", "B", "B", "B", "B", "B", "B", "B", "N", "N", "N", "N", "N", "N", "N", "N", "B", "B", "B", "B", "B", "B", "B", "B", "N", "N", "N", "N", "N", "N", "N", "N", "B", "B", "B", "B", "B", "B", "B", "B", "N", "N", "N", "N", "N", "N", "Ca", "Ca", "Ca", "Ca", "N", "N", "Ca", "Ca", "Ca", "Ca", "N", "N", "Ca", "Ca", "Ca", "Ca", "N", "N"], "cartesian_positions_angstrom": [[-3.406, 5.527, -14.735], [-0.794, 3.033, -14.667], [2.37, 3.608, -14.44], [-0.219, 6.2, -14.432], [0.528, 4.351, -13.244], [-2.216, 6.72, -13.101], [1.08, 2.764, -11.535], [-1.007, 4.968, -11.527], [-1.183, 7.883, -11.342], [-3.828, 4.989, -11.319], [2.434, 6.282, -11.163], [-2.548, 6.393, -9.99], [-2.591, 3.578, -9.981], [-0.072, 1.094, -9.979], [0.084, 6.554, -9.965], [2.568, 4.084, -9.947], [-0.008, 3.821, -9.901], [-1.241, 3.764, -9.118], [-1.323, 6.403, -9.117], [-3.78, 6.378, -9.12], [1.218, 3.886, -9.103], [3.496, 3.909, -8.884], [-3.497, 3.758, -8.897], [-0.948, 1.241, -8.883], [0.947, 6.423, -8.86], [-1.302, 7.721, -8.144], [-3.813, 5.055, -8.15], [-1.279, 5.111, -8.143], [1.275, 2.548, -8.135], [-1.257, 2.504, -8.118], [1.254, 5.159, -8.107], [3.831, 5.119, -8.08], [1.279, 7.66, -8.078], [-2.517, 5.114, -7.222], [2.516, 2.552, -7.215], [-0.039, 5.113, -7.205], [0.032, 2.55, -7.205], [-5.071, 5.081, -7.19], [-0.041, 7.699, -7.184], [-2.516, 2.524, -7.171], [2.515, 5.141, -7.168], [-2.555, 6.388, -6.318], [0.022, 1.262, -6.31], [-2.532, 3.828, -6.313], [-0.029, 6.402, -6.309], [-0.0, 3.832, -6.318], [2.538, 3.838, -6.312], [0.004, 8.946, -6.296], [2.552, 6.387, -6.28], [-1.266, 3.832, -5.401], [-3.823, 6.385, -5.404], [-1.289, 6.388, -5.401], [-3.817, 3.83, -5.404], [1.27, 3.833, -5.403], [3.825, 3.835, -5.401], [1.26, 6.393, -5.393], [3.846, 6.388, -5.397], [-1.268, 2.554, -4.512], [1.272, 7.67, -4.508], [-1.278, 5.11, -4.507], [1.276, 2.554, -4.509], [1.266, 5.11, -4.508], [-3.825, 5.105, -4.516], [-1.285, 7.666, -4.51], [3.835, 5.112, -4.512], [5.116, 5.109, -3.606], [0.002, 2.555, -3.603], [-2.549, 2.554, -3.608], [-2.555, 5.11, -3.604], [2.552, 2.556, -3.602], [2.554, 5.112, -3.605], [-0.004, 5.11, -3.599], [-0.005, 7.666, -3.601], [0.0, 1.278, -2.71], [0.0, 3.832, -2.71], [-2.555, 3.832, -2.71], [-2.555, 6.387, -2.71], [2.555, 3.832, -2.71], [2.555, 6.387, -2.71], [0.0, 6.387, -2.71], [0.0, 8.942, -2.71], [-3.832, 3.832, -1.807], [1.278, 1.278, -1.807], [3.832, 6.387, -1.807], [-1.278, 3.832, -1.807], [-1.278, 6.387, -1.807], [3.832, 3.832, -1.807], [1.278, 3.832, -1.807], [1.278, 6.387, -1.807], [-3.832, 5.11, -0.903], [1.278, 2.555, -0.903], [-1.278, 2.555, -0.903], [-1.278, 5.11, -0.903], [-1.278, 7.665, -0.903], [3.832, 5.11, -0.903], [1.278, 5.11, -0.903], [1.278, 7.665, -0.903], [-2.555, 2.555, 0.0], [-2.555, 5.11, 0.0], [5.11, 5.11, 0.0], [0.0, 2.555, 0.0], [0.0, 5.11, 0.0], [0.0, 7.665, 0.0], [2.555, 2.555, 0.0], [2.555, 5.11, 0.0], [-2.555, 3.832, 0.903], [-2.555, 6.387, 0.903], [0.0, 1.278, 0.903], [0.0, 3.832, 0.903], [0.0, 6.387, 0.903], [0.0, 8.942, 0.903], [2.555, 3.832, 0.903], [2.555, 6.387, 0.903], [3.832, 6.387, 1.807], [-1.278, 3.832, 1.807], [-3.832, 3.832, 1.807], [1.278, 1.278, 1.807], [1.278, 3.832, 1.807], [1.278, 6.387, 1.807], [-1.278, 6.387, 1.807], [3.832, 3.832, 1.807], [-1.278, 2.555, 2.71], [-1.278, 5.11, 2.71], [-3.832, 5.11, 2.71], [1.278, 2.555, 2.71], [1.278, 5.11, 2.71], [1.278, 7.665, 2.71], [-1.278, 7.665, 2.71], [3.832, 5.11, 2.71], [5.105, 5.116, 3.605], [-0.003, 2.531, 3.598], [2.561, 7.655, 3.607], [-2.544, 5.1, 3.606], [2.568, 2.547, 3.597], [2.559, 5.13, 3.599], [-0.011, 5.116, 3.596], [-0.01, 7.674, 3.604], [-0.01, 3.821, 4.506], [2.568, 3.84, 4.509], [-2.532, 6.369, 4.527], [-0.002, 1.258, 4.526], [-0.014, 6.406, 4.522], [2.556, 6.401, 4.529], [-0.009, 8.953, 4.533], [-2.546, 3.816, 4.534], [1.279, 3.832, 5.342], [-3.813, 6.34, 5.387], [1.259, 6.438, 5.394], [-1.266, 3.755, 5.414], [3.825, 3.906, 5.417], [1.277, 8.94, 5.416], [-1.27, 6.384, 5.437], [-1.277, 1.276, 5.448], [1.287, 2.494, 6.229], [1.275, 5.177, 6.237], [-3.779, 5.091, 6.334], [1.218, 7.68, 6.354], [3.809, 5.126, 6.363], [-1.257, 2.532, 6.356], [-1.234, 5.112, 6.4], [-1.32, 7.661, 6.409], [0.108, 4.831, 7.031], [2.447, 2.832, 7.035], [-2.515, 4.772, 7.134], [-0.044, 8.002, 7.159], [0.086, 2.439, 7.242], [2.466, 5.216, 7.266], [0.02, 0.031, 7.364], [2.544, 7.643, 7.379], [0.504, 3.851, 8.025], [2.058, 3.804, 8.039], [0.161, 1.28, 8.155], [-2.461, 3.849, 8.186], [2.405, 6.38, 8.204], [-0.092, 8.919, 8.234], [3.51, 4.86, 9.707], [-0.901, 2.816, 9.714], [1.029, 7.449, 9.736], [-3.524, 5.384, 9.738], [-2.778, 3.547, 11.33], [-0.201, 0.989, 11.34], [3.117, 6.878, 12.668], [0.549, 9.428, 12.684], [-1.359, 4.969, 12.683], [1.204, 2.404, 12.7], [-3.151, 5.723, 14.136], [-0.592, 3.176, 14.124], [-2.42, 3.89, 15.505], [0.124, 1.342, 15.511], [-1.788, 7.086, 15.611], [0.769, 4.536, 15.624], [1.461, 2.672, 16.991], [-1.095, 5.231, 16.993]]}, "structure_relaxed_in_r2scan": {"lattice_angstrom": [[5.11, 5.11, 0.0], [-5.11, 5.11, 0.0], [0.341, 0.272, 33.188]], "species": ["Ca", "Ca", "Ca", "Ca", "N", "N", "Ca", "Ca", "Ca", "Ca", "Ca", "N", "N", "N", "N", "N", "N", "B", "B", "B", "B", "B", "B", "B", "B", "N", "N", "N", "N", "N", "N", "N", "N", "B", "B", "B", "B", "B", "B", "B", "B", "N", "N", "N", "N", "N", "N", "N", "N", "B", "B", "B", "B", "B", "B", "B", "B", "N", "N", "N", "N", "N", "N", "N", "N", "B", "B", "B", "B", "B", "B", "B", "B", "N", "N", "N", "N", "N", "N", "N", "N", "B", "B", "B", "B", "B", "B", "B", "B", "N", "N", "N", "N", "N", "N", "N", "N", "B", "B", "B", "B", "B", "B", "B", "B", "N", "N", "N", "N", "N", "N", "N", "N", "B", "B", "B", "B", "B", "B", "B", "B", "N", "N", "N", "N", "N", "N", "N", "N", "B", "B", "B", "B", "B", "B", "B", "B", "N", "N", "N", "N", "N", "N", "N", "N", "B", "B", "B", "B", "B", "B", "B", "B", "N", "N", "N", "N", "N", "N", "N", "N", "B", "B", "B", "B", "B", "B", "B", "B", "N", "N", "N", "N", "N", "N", "Ca", "Ca", "Ca", "Ca", "N", "N", "Ca", "Ca", "Ca", "Ca", "N", "N", "Ca", "Ca", "Ca", "Ca", "N", "N"], "cartesian_positions_angstrom": [[-3.43, 5.526, -14.756], [-0.788, 3.065, -14.659], [2.367, 3.609, -14.468], [-0.234, 6.217, -14.459], [0.58, 4.414, -13.213], [-2.253, 6.69, -13.118], [1.06, 2.746, -11.544], [-1.012, 4.957, -11.532], [-1.188, 7.898, -11.421], [-3.796, 5.0, -11.41], [2.26, 6.183, -11.302], [-2.546, 6.394, -10.016], [-2.605, 3.573, -9.995], [-0.048, 1.049, -9.985], [0.09, 6.581, -9.99], [2.582, 4.095, -9.982], [-0.003, 3.825, -9.926], [-1.233, 3.759, -9.146], [-1.332, 6.402, -9.141], [-3.773, 6.369, -9.14], [1.217, 3.89, -9.132], [3.5, 3.912, -8.915], [-3.507, 3.758, -8.92], [-0.949, 1.227, -8.923], [0.95, 6.433, -8.885], [-1.301, 7.719, -8.16], [-3.802, 5.058, -8.148], [-1.281, 5.111, -8.15], [1.284, 2.553, -8.151], [-1.252, 2.5, -8.14], [1.249, 5.16, -8.122], [3.83, 5.117, -8.096], [1.277, 7.661, -8.089], [-2.519, 5.109, -7.243], [2.52, 2.556, -7.246], [-0.043, 5.112, -7.232], [0.037, 2.547, -7.244], [-5.07, 5.082, -7.214], [-0.042, 7.702, -7.21], [-2.514, 2.52, -7.204], [2.517, 5.144, -7.199], [-2.554, 6.39, -6.327], [0.022, 1.264, -6.32], [-2.533, 3.82, -6.322], [-0.023, 6.406, -6.318], [-0.001, 3.827, -6.329], [2.534, 3.843, -6.323], [-0.002, 8.946, -6.304], [2.556, 6.388, -6.295], [-1.269, 3.831, -5.422], [-3.824, 6.383, -5.423], [-1.286, 6.392, -5.42], [-3.818, 3.832, -5.419], [1.269, 3.835, -5.423], [3.816, 3.835, -5.419], [1.264, 6.393, -5.413], [3.848, 6.381, -5.414], [-1.272, 2.553, -4.516], [1.277, 7.669, -4.517], [-1.276, 5.111, -4.514], [1.275, 2.554, -4.517], [1.271, 5.112, -4.515], [-3.828, 5.108, -4.511], [-1.281, 7.669, -4.512], [3.832, 5.106, -4.515], [5.109, 5.109, -3.615], [0.001, 2.554, -3.616], [-2.554, 2.554, -3.617], [-2.552, 5.109, -3.616], [2.552, 2.556, -3.617], [2.553, 5.111, -3.616], [-0.001, 5.111, -3.615], [0.001, 7.666, -3.614], [0.0, 1.278, -2.71], [0.0, 3.832, -2.71], [-2.555, 3.832, -2.71], [-2.555, 6.387, -2.71], [2.555, 3.832, -2.71], [2.555, 6.387, -2.71], [0.0, 6.387, -2.71], [0.0, 8.942, -2.71], [-3.832, 3.832, -1.807], [1.278, 1.278, -1.807], [3.832, 6.387, -1.807], [-1.278, 3.832, -1.807], [-1.278, 6.387, -1.807], [3.832, 3.832, -1.807], [1.278, 3.832, -1.807], [1.278, 6.387, -1.807], [-3.832, 5.11, -0.903], [1.278, 2.555, -0.903], [-1.278, 2.555, -0.903], [-1.278, 5.11, -0.903], [-1.278, 7.665, -0.903], [3.832, 5.11, -0.903], [1.278, 5.11, -0.903], [1.278, 7.665, -0.903], [-2.555, 2.555, 0.0], [-2.555, 5.11, 0.0], [5.11, 5.11, 0.0], [0.0, 2.555, 0.0], [0.0, 5.11, 0.0], [0.0, 7.665, 0.0], [2.555, 2.555, 0.0], [2.555, 5.11, 0.0], [-2.555, 3.832, 0.903], [-2.555, 6.387, 0.903], [0.0, 1.278, 0.903], [0.0, 3.832, 0.903], [0.0, 6.387, 0.903], [0.0, 8.942, 0.903], [2.555, 3.832, 0.903], [2.555, 6.387, 0.903], [3.832, 6.387, 1.807], [-1.278, 3.832, 1.807], [-3.832, 3.832, 1.807], [1.278, 1.278, 1.807], [1.278, 3.832, 1.807], [1.278, 6.387, 1.807], [-1.278, 6.387, 1.807], [3.832, 3.832, 1.807], [-1.278, 2.555, 2.71], [-1.278, 5.11, 2.71], [-3.832, 5.11, 2.71], [1.278, 2.555, 2.71], [1.278, 5.11, 2.71], [1.278, 7.665, 2.71], [-1.278, 7.665, 2.71], [3.832, 5.11, 2.71], [5.106, 5.116, 3.612], [-0.001, 2.535, 3.609], [2.559, 7.659, 3.613], [-2.545, 5.107, 3.614], [2.564, 2.55, 3.608], [2.556, 5.13, 3.61], [-0.009, 5.119, 3.607], [-0.01, 7.678, 3.614], [-0.006, 3.827, 4.501], [2.559, 3.842, 4.506], [-2.536, 6.373, 4.521], [0.003, 1.257, 4.52], [-0.021, 6.41, 4.516], [2.551, 6.407, 4.522], [-0.012, 8.958, 4.529], [-2.54, 3.822, 4.522], [1.276, 3.833, 5.343], [-3.81, 6.342, 5.406], [1.25, 6.439, 5.406], [-1.263, 3.752, 5.42], [3.817, 3.916, 5.422], [1.281, 8.942, 5.417], [-1.276, 6.391, 5.44], [-1.277, 1.279, 5.468], [1.289, 2.503, 6.232], [1.269, 5.172, 6.236], [-3.779, 5.082, 6.334], [1.222, 7.69, 6.344], [3.805, 5.126, 6.366], [-1.251, 2.539, 6.361], [-1.228, 5.118, 6.389], [-1.323, 7.667, 6.398], [0.104, 4.832, 7.042], [2.448, 2.835, 7.046], [-2.512, 4.765, 7.14], [-0.041, 8.016, 7.148], [0.094, 2.436, 7.266], [2.458, 5.222, 7.278], [0.025, 0.032, 7.379], [2.546, 7.646, 7.396], [0.498, 3.859, 8.02], [2.057, 3.811, 8.023], [0.166, 1.276, 8.162], [-2.446, 3.858, 8.183], [2.401, 6.387, 8.198], [-0.107, 8.913, 8.218], [3.495, 4.837, 9.722], [-0.888, 2.834, 9.764], [1.013, 7.437, 9.774], [-3.516, 5.409, 9.836], [-2.83, 3.518, 11.346], [-0.25, 0.952, 11.355], [3.052, 6.829, 12.706], [0.471, 9.368, 12.729], [-1.442, 4.903, 12.775], [1.127, 2.336, 12.795], [-3.238, 5.65, 14.202], [-0.678, 3.1, 14.188], [-2.517, 3.802, 15.59], [0.021, 1.259, 15.593], [-1.885, 7.002, 15.716], [0.673, 4.452, 15.726], [1.355, 2.586, 17.092], [-1.192, 5.135, 17.09]]}}], "notes_on_the_results": {"notes": ["the search could add or remove atoms at the chemical potentials given, as if from a reservoir, and the interface energy includes what that gained; had the two crystals been their only source, with pure elements left over, the same cells would give 3.26 J/m², or less if those elements reacted in turn"]}, "run_times": ["structure search with the learned potential PET-MAD (193 atoms): 680 s on 16 vCPUs (Intel Xeon).", "r²SCAN relaxation in our DFT code (193 atoms): 232 s on 16 vCPUs (AMD EPYC).", "r²SCAN single point in our DFT code (193 atoms): 350 s on 16 vCPUs (AMD EPYC)."]}